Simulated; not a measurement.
{"formula": "C5H7N3O2", "space_group": "P-1", "property": "band gap", "method": {"name": "HSE06, without phonons or spin–orbit coupling, but for the values that name the coupling", "program": "dft", "known_error": "In our tests on crystals of molecules or rare-gas atoms, HSE06's gap was 2 to 4.6 eV narrower than our G₀W₀'s and 3.8 narrower than one measured band gap, though 0.3 above one edge of absorption."}, "notes": ["Coordinates of k are in the reciprocal axes of the conventional cell."], "values": {"band_gap_eV": 5.17, "gap_type": "indirect", "valence_top_at": "zone-boundary point k = (0.5, 0, −0.5)", "conduction_bottom_at": "zone-boundary point k = (0, 0, 0.5)", "least_direct_gap_eV": 5.31, "least_direct_gap_at": "zone-boundary point k = (0, 0, 0.5)", "band_gap_with_spin_orbit_eV": 5.17}, "structure": {"cell": {"a": 5.631, "b": 6.808, "c": 8.543, "alpha": 69.13, "beta": 86.45, "gamma": 74.84}, "sites": [["C", "2i", -0.0056, 0.2557, 0.1838], ["C", "2i", 0.0375, 0.2542, 0.351], ["C", "2i", 0.2589, 0.2399, 0.4214], ["C", "2i", 0.2896, 0.7272, 0.0122], ["C", "2i", 0.3646, 0.219, 0.7098], ["H", "2i", 0.1919, 0.8812, 0.0251], ["H", "2i", 0.2317, 0.5947, 0.1078], ["H", "2i", 0.2494, 0.2364, 0.8135], ["H", "2i", 0.442, 0.2368, 0.3745], ["H", "2i", 0.4868, 0.7041, 0.0187], ["H", "2i", 0.4582, 0.3489, 0.6637], ["H", "2i", 0.5005, 0.0621, 0.7501], ["O", "2i", 0.1569, 0.2431, 0.0842], ["O", "2i", 0.2398, 0.7294, 0.8474], ["N", "2i", 0.0376, 0.7557, 0.3955], ["N", "2i", 0.1382, 0.7433, 0.5327], ["N", "2i", 0.2039, 0.2339, 0.5774]], "relaxed_in": "r²SCAN+rVV10", "starting_structure": "a measured one from the Crystallography Open Database"}, "ground_state": {"method": "r²SCAN+rVV10", "program": "dft", "energy_above_hull_meV_per_atom": 281, "band_gap_eV": 4.27, "magnetic_order": "none"}, "notes_on_the_results": {"notes": ["Spin–orbit coupling doesn't change the gap in r²SCAN on this structure, and so is taken not to change HSE06's.", "The remaining notes are on the crystal's structure and ground state.", "Its volume ends 9% smaller than in the measured structure from which it began. The calculation leaves out thermal and zero-point expansion."]}, "run_times": {"this_property": ["HSE06 single point with band energies (34 atoms, 24 k-points, bands at 4 k-points): 14 s on 16 vCPUs (AMD EPYC).", "r²SCAN single point, 2 runs (34 atoms): 6 s (36 k-points) and 10 s (140 k-points) on 16 vCPUs (AMD EPYC).", "r²SCAN single point with band energies, 2 runs (34 atoms, 36 k-points): 9 s (bands at 30 k-points) and 11 s (bands at 141 k-points) on 16 vCPUs (AMD EPYC).", "r²SCAN+SOC single point with band energies (34 atoms, 36 k-points, with a search for the band edges over many further k-points): 15 s on 16 vCPUs (AMD EPYC).", "Together these used 17 vCPU-minutes.", "Of these, the runs added for a study of the band edges with spin–orbit coupling (methods run: r²SCAN, r²SCAN+SOC) used 14 vCPU-minutes.", "A calculation may also rest on runs that weren't added for it."]}}